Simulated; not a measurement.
{"formula": "La8P3NTe4", "space_group": "R-3m", "property": "orbital make-up of the electronic states", "method": {"name": "r²SCAN+rVV10, with Löwdin's projections of the states", "program": "our DFT code", "known_error": "In our tests on 61 crystals, our DFT code and VASP agreed within 0.05 eV on a centre and 1 point on a share nine times in ten, but another choice of orbitals often changes a share by 10 to 60% of itself, and typically moves a centre by 0.1 eV, or by 0.3 for an early metal's d and 0.7 for a metal's p."}, "notes": ["Our DFT code projects the states on free atoms' orbitals, made orthogonal by Löwdin's method, and our own script averages over energy, so counts and shares are approximate.", "A shell's centre is the mean energy of the middle 80% of its filled states, over all its element's atoms, and its marks are the means around their 10% and 90% points. Its count includes its share of the bonds, so a formally empty shell has one too.", "What a shell has below the lowest energy that is counted, as in the 2s bands of N, O and F, is left out, so its count can be short.", "Energies are from the Fermi level, and states are counted down to −12 eV, or −17 for Te 5s. A shell may have gaps between its marks, so its centre is a mean and needn't be a level. Weight in a distant band can pull a mark far out, and the centre too.", "Densities of states are of both spins, and are converged to about 5%, except beside narrow peaks and in dips. Those at the Fermi level are averaged over about 0.1 eV, so beside a steep edge they take in its tail.", "The rest of the states lies in shells that aren't named, such as most elements' outer s, or in no orbital, as between the atoms. Most metals' empty p shells aren't projected on, so their neighbours' counts and shares take in part of that weight.", "The d shell of La is wide enough to take in part of the neighbours' states, so its weight in the filled states and at the Fermi level can be too high.", "The f shell of La is empty in the free atom, so its count is mixed in from other states, and its weight in the filled states and at the Fermi level depends much on the projection.", "These states are calculated without spin–orbit coupling, which would split Te 5p."], "structure": {"cell": {"a": 8.542, "c": 22.171}, "sites": [["La", "6c", 0, 0, 0.2392], ["La", "18h", 0.1574, 0.8426, 0.5686], ["P", "9d", 0.5, 0, 0.5], ["N", "3b", 0, 0, 0.5], ["Te", "3a", 0, 0, 0], ["Te", "9e", 0.5, 0, 0]], "relaxed_in": "r²SCAN+rVV10", "starting_structure": "a calculated one from the Alexandria database"}, "values": {"filled_shells": {"La 5d": {"electrons_per_atom": 2.0, "centre_eV": -2.81, "lower_mark_eV": -7.7, "upper_mark_eV": -0.3}, "La 4f": {"electrons_per_atom": 0.2, "centre_eV": -2.25, "lower_mark_eV": -4.9, "upper_mark_eV": -0.3}, "P 3p": {"electrons_per_atom": 3.7, "centre_eV": -2.59, "lower_mark_eV": -3.6, "upper_mark_eV": -2.1}, "N 2p": {"electrons_per_atom": 4.0, "centre_eV": -2.64, "lower_mark_eV": -3.3, "upper_mark_eV": -2.3}, "Te 5s": {"electrons_per_atom": 1.6, "centre_eV": -11.65, "lower_mark_eV": -11.9, "upper_mark_eV": -11.2}, "Te 5p": {"electrons_per_atom": 4.4, "centre_eV": -3.33, "lower_mark_eV": -4.3, "upper_mark_eV": -2.1}}, "states_at_the_fermi_level_per_eV_per_atom": 0.4, "mean_states_per_eV_per_atom_in_ranges_from_the_fermi_level": {"−1.5 to 0 eV": 0.17, "−0.3 to 0 eV": 0.4, "0 to 0.3 eV": 0.4, "0 to 1.5 eV": 0.69}, "shares_at_the_fermi_level_percent": {"La 5d": 79, "La 4f": 10, "Te 5p": 4, "P 3p": 3, "N 2p": 1, "the rest": 4}, "states_at_the_fermi_level_per_eV_per_atom_of_its_element": {"La 5d": 0.62, "La 4f": 0.077, "P 3p": 0.054, "N 2p": 0.037, "Te 5s": 0.002, "Te 5p": 0.069}}, "ground_state": {"method": "r²SCAN+rVV10", "program": "our DFT code", "energy_above_hull_meV_per_atom": 62, "magnetic_order": "none"}, "notes_on_the_results": {"notes": ["Within 1.5 eV of the Fermi level the density of states, per eV and atom and averaged over about 0.1 eV, is highest (1.46) at the upper end of that range. Unaveraged, it is under 0.002, as in a gap or a very light band, from about −1.47 to −1.07 eV."]}, "run_times": {"this_property": ["Our DFT code, r²SCAN+rVV10 single point with density of states (16 atoms, 5×5×5 k-mesh, 10×10×10 k-mesh for the density of states): 58 s on 16 vCPUs (AMD EPYC)."]}}